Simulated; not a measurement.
{"formula": "CaSc2Ga6", "space_group": "P6/mmm", "property": "relaxed structure and formation energy", "method": {"name": "r²SCAN", "program": "dft", "known_error": "On alloys and other crystals with few anions or none in our tests, it missed measured formation enthalpies by 0.05 eV per atom and volumes by 1.5% on average. Its competing phases and elements may have used any of our builds. Put on one zero, their energies agreed within 0.13 meV per atom in nine of ten, but about one magnetic run in fifty ended in another state."}, "notes": ["The hull is built from a list of measured and predicted phases of these elements, in the same method. Most of those were relaxed by a learned potential and then loosely by DFT, which in a few left the potential's cell as it was.", "In our tests the cohesive energies of 22 transition metals missed by 0.4 eV per atom on average, and a compound carries its elements' errors in proportion.", "The states at the Fermi level are averaged over about 0.1 eV.", "The formation energy is relative to fcc Ca, hcp Sc (ferromagnetic in r²SCAN, unlike the real metal; the moments lower that metal by about 40 meV per Sc atom) and α-Ga.", "Our list of phases has no other structure of this formula, so none was compared."], "values": {"formation_energy_eV_per_atom": -0.558, "energy_above_hull_meV_per_atom": 59, "cohesive_energy_eV_per_atom": 3.58, "band_gap_eV": 0.0, "states_at_fermi_level_per_eV_per_atom": 0.4, "unenhanced_sommerfeld_coefficient_mJ_per_K2_per_mol_of_atoms": 0.95, "density_g_per_cm3": 5.41, "volume_Å3_per_atom": 18.69, "magnetic_order": "none", "dimensions_of_bonding": 3, "is_polar": false, "nearest_neighbours_Å": {"Ga–Ga": 2.42, "Sc–Ga": 3.03, "Ca–Ga": 3.06}, "neighbours": {"Ca": "12 Ga at 3.06 Å and 2 Ca at 3.52 Å", "Sc": "12 Ga at 3.03 Å and 2 Sc at 3.52 Å", "Ga": "3 Ga (1 at 2.42 and 2 at 2.50 Å), 4 Sc at 3.03 Å and 2 Ca at 3.06 Å"}, "lowest_mixture_of_other_formulas": [{"formula": "ScGa2", "space_group": "Imma", "share_of_atoms": 0.667, "formation_energy_eV_per_atom": -0.624, "structure_is_from": "the Materials Project"}, {"formula": "CaGa2", "space_group": "P6_3/mmc", "share_of_atoms": 0.333, "formation_energy_eV_per_atom": -0.601, "structure_is_from": "the Materials Project"}], "energy_above_that_mixture_meV_per_atom": 59}, "structure": {"cell": {"a": 7.426, "c": 3.522}, "sites": [["Ca", "1a", 0, 0, 0], ["Sc", "2c", "1/3", "2/3", 0], ["Ga", "6k", 0.3371, 0, 0.5]], "relaxed_in": "r²SCAN", "before_relaxation": {"source": "a calculated one from the Alexandria database", "space_group": "P6/mmm", "cell": {"a": 7.629, "c": 3.375}, "sites": [["Ca", "1a", 0, 0, 0], ["Sc", "2c", "1/3", "2/3", 0], ["Ga", "6k", 0.3371, 0, 0.5]]}}, "notes_on_the_results": {"notes": ["DFT reaches this structure both by itself and after a learned potential has taken the relaxation's first steps. No distortion of lower symmetry was looked for, except any that an order of spins or orbitals brings, so the crystal may be unstable against one.", "No lower state came from starting with parallel or opposed spins."]}, "run_times": {"relaxation_and_ground_state": ["The learned potential PET-MAD, first guess at the structure, which DFT may not use (9 atoms): 16 s on 4 vCPUs (AMD EPYC).", "r²SCAN single point, 10 runs: from 7 s (9 atoms, 250 k-points, light settings) to 22 s (18 atoms, 5×5×5 k-mesh, spin-polarised, light settings) on 4 vCPUs (AMD EPYC), summing to 2.4 min.", "r²SCAN single point (18 atoms, 180 k-points, spin-polarised, light settings): 17 s on 16 vCPUs (AMD EPYC).", "r²SCAN relaxation, 4 runs (9 atoms): from 11 s (128 k-points, 5 steps) to 18 s (250 k-points, 7 steps) on 4 vCPUs (AMD EPYC), summing to 59 s.", "r²SCAN single point with band energies (9 atoms, 297 k-points, bands at 140 k-points): 9 s on 16 vCPUs (AMD EPYC).", "Together these used 21 vCPU-minutes."]}}